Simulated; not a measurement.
{"formula": "Cs2HAsO4·2H2O", "space_group": "P2_1/c", "property": "spin–orbit splittings at the band edges", "method": {"name": "r²SCAN with spin–orbit coupling", "program": "dft", "known_error": "In our tests on 11 semiconductors with no atom heavier than tellurium, r²SCAN's split-off energies were typically 5% under the measured ones (in Carrier and Wei, arXiv:cond-mat/0403409), while its gaps are usually too narrow, and its spin splittings have had only one test against measurement (Sakano et al., arXiv:1205.3005)."}, "notes": ["The bands, and so the gap, were made self-consistent with spin–orbit coupling, with no atom moved.", "The crystal has an inversion, which with time reversal keeps every level twofold, so no band's spins are split.", "Coordinates of k are in the reciprocal axes of the conventional cell.", "The remaining notes are on the crystal's structure and ground state.", "The gap in r²SCAN is typically 20 to 30% too narrow, by our tests."], "values": {"r²SCAN_gap_without_the_coupling_eV": 4.93, "r²SCAN_gap_with_the_coupling_eV": 4.93, "valence_top_at": "near k = (0.33, 0, −0.33)", "conduction_bottom_at": "Γ", "valence_spin_splitting_meV": 0, "valence_spin_splitting_coefficient_α_eV_Å": 0, "conduction_spin_splitting_meV": 0, "conduction_spin_splitting_coefficient_α_eV_Å": 0}, "structure": {"cell": {"a": 7.787, "b": 14.315, "c": 8.196, "beta": 118.1}, "sites": [["Cs", "4e", 0.2409, 0.2322, 0.2448], ["Cs", "4e", 0.2491, 0.5803, 0.7528], ["H", "4e", 0.1481, 0.0791, 0.454], ["H", "4e", 0.1829, 0.0264, 0.8792], ["H", "4e", 0.2758, 0.7359, 0.4866], ["H", "4e", 0.3212, 0.0287, 0.6223], ["H", "4e", 0.3544, 0.0772, 0.0488], ["As", "4e", 0.2463, 0.6405, 0.2398], ["O", "4e", 0.0744, 0.5763, 0.2558], ["O", "4e", 0.1481, 0.7174, 0.0647], ["O", "4e", 0.2167, 0.0831, 0.9562], ["O", "4e", 0.2856, 0.0861, 0.5472], ["O", "4e", 0.3672, 0.7058, 0.4452], ["O", "4e", 0.4247, 0.5768, 0.2355]], "relaxed_in": "r²SCAN", "starting_structure": "a measured one from the Crystallography Open Database"}, "ground_state": {"method": "r²SCAN", "program": "dft", "energy_above_hull_meV_per_atom": 0, "magnetic_order": "none"}, "notes_on_the_results": {"notes": ["Without the coupling, neither edge is a threefold level that lies clear of the other bands, so no split-off energy is given."]}, "run_times": {"this_property": ["r²SCAN+SOC single point with band energies (56 atoms, 20 k-points, with a search for the band edges over many further k-points): 53 s on 16 vCPUs (AMD EPYC)."]}}